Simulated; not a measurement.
{"formula": "Ba3ZnNb2O9", "space_group": "P-3m1", "property": "point defect", "of": {"defect": "Nb vacancy"}, "method": {"name": "r²SCAN supercell at one k-point, searched from several starting structures in PBEsol, relaxed in VASP, given its energies by single points in our DFT code, corrected for its size, and set against HSE06's band edges", "program": "VASP 6.6.1 for the supercells' structures, with our DFT code for their energies, our DFT code for the band edges and the permittivity, and pydefect 0.10.1 for the correction", "known_error": "This sort of defect wasn't checked systematically, but donors' levels deeper than 0.1 eV were 0.4 eV from measured ones on average, and anion vacancies' 0.6 eV; formation energies were 0.5 eV off for Schottky and Frenkel pairs, nearly all in halides, and a like calculation of neutral oxygen vacancies was 0.8 eV off. All those tests but the oxygen vacancies' had VASP's energies for the supercells, and not our DFT code's. The cells weren't relaxed again in our DFT code, which would usually change the energies only slightly."}, "notes": ["Charges from +3 to −5 were calculated, in a supercell of 90 atoms whose images lie 10.0 Å apart. There, at one mean-value k-point, away from Γ, VASP relaxed 71 defect structures with PBEsol, and then, with r²SCAN, the best at each charge that the defect held. A relaxation stops, often at its first step in the second functional, once it is predicted to gain under 4 meV more in the first or 8 meV in the second, and that gain is counted. One that runs out of steps may have up to 50 meV left. The size correction (after Kumagai and Oba) uses a static permittivity of 36 to 60 by axis.", "The remaining notes are on the crystal's structure and ground state.", "In a wide-gap oxide of Ti, V, Nb, Ta, Mo or W, the gap in r²SCAN is typically 0 to 15% below the measured edge of absorption, by our tests."], "caution": "Some of these results are doubtful; see the notes after them.", "values": {"host_band_gap_eV": 4.35, "stable_charges": null, "transition_levels": [{"charges": "+3/+1", "above_valence_band_eV": null, "below_conduction_band_eV": null}, {"charges": "+1/0", "above_valence_band_eV": null, "below_conduction_band_eV": null}, {"charges": "0/-1", "above_valence_band_eV": 1.9, "below_conduction_band_eV": 2.45}, {"charges": "-1/-5", "above_valence_band_eV": 2.19, "below_conduction_band_eV": 2.16}], "formation_energy_with_fermi_level_at_valence_band_top_eV": {"+3": 0.43, "+2": 1.81, "+1": null, "0": 4.02, "-1": 5.92, "-2": 8.39, "-3": 10.79, "-5": 14.67}, "formation_energy_with_fermi_level_in_mid_gap_eV": 3.74, "growth_for_these_energies": {"favours_the_defect": "most", "chemical_potentials_from_elements_at_0_K_eV": {"Nb": -9.69}, "in_equilibrium_with": ["O₂ gas at 1000 K and 1 bar", "solid Ba₆Nb₂O₁₁ (structure by analogy)", "solid Ba₂ZnO₃ from the Materials Project"]}, "opposite_growth": {"chemical_potentials_from_elements_at_0_K_eV": {"Nb": -2.52}, "in_equilibrium_with": ["elemental Zn", "solid Ba₈ZnNb₆O₂₄ (structure by analogy)"], "adds_to_formation_energy_eV": 7.17}, "unpaired_electrons": {"+3": null, "+1": 0, "0": 1, "-1": 0, "-5": 0}}, "structure": {"cell": {"a": 5.789, "c": 7.11}, "sites": [["Ba", "1a", 0, 0, 0], ["Ba", "2d", "1/3", "2/3", 0.3352], ["Zn", "1b", 0, 0, 0.5], ["Nb", "2d", "1/3", "2/3", 0.8227], ["O", "3e", 0.5, 0, 0], ["O", "6i", 0.1722, 0.8278, 0.6757]], "relaxed_in": "r²SCAN", "starting_structure": "a calculated one from the Materials Project"}, "ground_state": {"method": "r²SCAN", "program": "our DFT code", "energy_above_hull_meV_per_atom": 0, "magnetic_order": "none"}, "notes_on_the_results": {"notes": ["Aligned by the mean electrostatic potential, HSE06's valence-band top lies 0.75 eV below r²SCAN's, and its conduction-band bottom 0.31 eV above r²SCAN's, whose gap is 3.29 eV with the supercell's settings. Unless it is said below, a deep level stays put while those edges move, so its depth changes by that edge's shift.", "The formation energies and levels are from single points in our DFT code with r²SCAN, at the same k-point, on the structures that VASP relaxed: the perfect cell's and the defect's at charges of +3, +2, +1, 0, −1, −2, −3, −4 and −5, and also as the trapped hole distorts it. The elements' energies are our DFT code's too, as the chemical potentials are. The structures, the spins, the orbitals that decide which states count and the relaxation that follows a capture are VASP's. So are r²SCAN's own gap and band edges above.", "The level (−1/−5) takes more than one electron at once (negative U), and there the charge −2 lies 0.28 eV higher, −3 lies 0.50 eV higher and −4 lies 0.15 eV higher with its hole self-trapped (and its self-interaction taken out).", "At a charge of −5, its 6 nearest O (at first 1.92 to 2.09 Å away) move about 0.25 Å outwards. At a charge of −1, one O atom nearby moves 1.6 Å, into the empty site, and then has 2 O at 1.50 Å. At a charge of 0, with one unpaired electron and 93% of the atoms' spin on three O, one O atom nearby moves 1.6 Å, into the empty site, and then has 2 O at 1.37 Å. At a charge of +3, with two unpaired electrons and 71% of the atoms' spin on three O, one O atom nearby moves 1.6 Å, and then has 2 O at 1.39 Å, while one other O atom moves 1.4 Å, and 5 atoms have between them formed 3 O–O bonds of 1.31 to 1.39 Å.", "At a charge of +1 it or the atoms near it can rearrange, but the best such structure that was found misses being stable by 0.31 eV where it comes nearest: one O atom nearby moves 1.8 Å, into the empty site, and then has 2 O at 1.45 Å, while one other O atom moves 1.3 Å, and 4 atoms have between them formed 3 O–O bonds of 1.45 Å.", "The following capture's numbers are only for information, and aren't settled, since one of its two states is never stable. At a charge of −4 the defect can capture an electron from the conduction-band bottom, which frees 2.32 eV. The atoms then move, by 2.7 amu^½ Å in mass-weighted distance, and give 0.74 eV to phonons, so the emission peaks at 1.57 eV. Of that relaxation, 0.25 eV is the correction for the cell's size, mostly for the ions' polarisation beyond it. The motion and its forces are only those within the cell. By the forces that set off that motion, the phonons' mean energy is 56 meV, and so the Huang–Rhys factor is 13. That makes the band 0.48 eV wide at half its height in the cold, and 0.54 eV at 300 K. The two states' parabolas cross 0.84 eV up, which is the classical barrier to capture without light. Any error in HSE06's gap passes into these energies. This capture is at the level (−4/−5), 2.04 eV above the valence-band top and 2.32 eV below the conduction-band bottom. That isn't among the levels above, since the state at a charge of −4 misses being stable by 0.15 eV where it comes nearest. In that state the hole traps itself. 54% of its orbital is on one O, with 18% on one Zn nearby. The O's bond to Zn, of 1.91 Å, lengthens by 0.04 Å, and its 4 bonds to Ba, of 2.61 to 2.69 Å, lengthen by between 0.07 and 0.12 Å.", "At a charge of −3 or above, the vacancy's holes can bond the anions around it in many ways. So further starting structures brought those anions together, or moved one towards the empty site. The most promising new structures, if any, were also relaxed in r²SCAN, and count where it finds them clearly lower. A still lower one isn't ruled out. The spin isn't settled, since with no unpaired electrons the charge of +3 lies only about 0.09 eV higher than with two. At a charge of −5 the correction for the cell's size is 1.5 eV. It takes the charge as a point, and hasn't been tested here at so high a charge, so what rests on that state is less sure than usual.", "The closed shell at a charge of +1 came out unstable beside a stable open one, from whose structure it wasn't started. So a lower form or spin of it may have been missed, and its energy and levels aren't settled.", "These numbers aren't settled, and are only for information. The charges that came out stable are +3, 0, −1 and −5. With the Fermi level at the valence-band top, the formation energy came out at 3.13 eV at a charge of +1. Counted from the valence-band top, the runs put the level (+3/0) at 1.20 eV.", "With the Fermi level at the valence-band top, the formation energy is 12.63 eV at a charge of −4. By these runs that charge is never stable.", "O₂ is taken as no richer than at 1000 K and 1 bar, and all else is at 0 K. With the Fermi level less than 1.42 eV below the conduction-band bottom its energy is below zero, so it would form until it had pushed the Fermi level back.", "The size correction reaches 1.5 eV, so the energy at a charge of −5 is less sure. Each charge's spin was chosen at a k-point that splits degenerate levels, and in PBEsol unless another came close there, so a higher one may be the true one. Only the nearest neighbours are listed, so longer bonds may be left out. In such a compound of Nb, HSE06's gap may be too wide as well as too narrow, and the levels' depths err with it. The edges' error also passes into the formation energies of charged states, and of those with a shallow or localised carrier."]}, "run_times": {"this_property": ["Our DFT code, r²SCAN single point (15 atoms, 4×4×4 k-mesh): 7 s on 4 vCPUs (AMD EPYC).", "Our DFT code, HSE06 single point with band energies (15 atoms, 36 k-points, bands at 2 k-points): 39 s on 16 vCPUs (AMD EPYC).", "Our DFT code, r²SCAN single point with band energies (15 atoms, 100 k-points, bands at 4 k-points): 12 s on 4 vCPUs (AMD EPYC).", "Our DFT code, r²SCAN DFPT Γ-point phonons, permittivity and Born charges with their ground state (15 atoms, 4×4×4 k-mesh, further k-points of its own for the field's response): 24 s on 16 vCPUs (AMD EPYC).", "pydefect, finite-size charge corrections, 85 runs: 2 to 9 s each on 4 vCPUs, summing to 4.5 min.", "Our DFT code, r²SCAN single point, 11 runs (1 k-point): from 83 s (89 atoms, charged cell) to 4.7 min (89 atoms, spin-polarised, charged cell) on 4 vCPUs (Intel Xeon), summing to 25 min.", "Our DFT code, r²SCAN single point with band energies (15 atoms, 100 k-points, bands at 16 k-points): 11 s on 4 vCPUs (Intel Xeon).", "Its runs, timed or not, include those on the perfect crystal, and any on an element, but not those behind its hull of competing phases."]}}